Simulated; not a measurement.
{"formula": "KMoCl6", "space_group": "C2/c", "property": "band gap", "method": {"name": "HSE06, without phonons or spin–orbit coupling", "program": "dft", "known_error": "In our one test on a magnet of a 4d or 5d metal HSE06's gap was about 2 eV wider than the measured one, and in 44 magnetic insulators of 3d metals it missed by 0.7 eV on average."}, "notes": ["HSE06's band edges were sought on its k-mesh, at points where the ground state's bands lie at or near their edges, and where its own levels pointed to a narrower gap. So a place that symmetry doesn't fix is usually taken from those bands, and is only rough.", "An atomic sphere holds only a third to three quarters of a 4d or 5d ion's spin.", "Coordinates of k are in the reciprocal axes of the conventional cell.", "The remaining notes are on the crystal's structure and ground state.", "r²SCAN+U+rVV10 can choose the wrong magnetic order, or give one to a crystal that really has none."], "caution": "The crystal's structure or ground state is in some doubt; see the notes after the results.", "values": {"band_gap_eV": 1.45, "gap_type": "indirect, but nearly direct", "valence_top_at": "near k = (0.12, 0.37, −0.13)", "conduction_bottom_at": "Γ", "least_direct_gap_eV": 1.47, "least_direct_gap_at": "zone-boundary point k = (0, 0, 0.5)", "sizes_of_the_largest_moments_within_atomic_spheres_μB": {"Mo": 0.7}}, "structure": {"cell": {"a": 9.585, "b": 8.276, "c": 10.936, "beta": 96.09}, "sites": [["K", "4e", 0, 0.5023, 0.25], ["Mo", "4c", 0.25, 0.25, 0], ["Cl", "8f", 0.028, 0.1736, 0.9182], ["Cl", "8f", 0.1793, 0.478, 0.5109], ["Cl", "8f", 0.1894, 0.1992, 0.2008]], "relaxed_in": "r²SCAN+U+rVV10 (U = 2.7 eV on Mo)", "starting_structure": "a guess, made by putting other elements into another crystal's structure, and relaxing or resizing it with learned potentials"}, "ground_state": {"method": "r²SCAN+U+rVV10", "program": "dft", "energy_above_hull_meV_per_atom": 14, "band_gap_eV": 1.01, "magnetic_order": "antiferromagnetic", "kind_of_order_is_decided_in_this_method": false}, "notes_on_the_results": {"notes": ["At their nearest, the two edges' k-points lie 0.30 Å⁻¹ apart.", "The remaining notes are on the crystal's structure and ground state.", "The magnetic order is undecided, since the lowest states are too close to rank with confidence.", "The gap depends on the order: in r²SCAN+U+rVV10 and on the same k-points, another state, with a net moment of 1.0 μB per formula unit, has a gap that is 0.18 eV narrower.", "The gap in r²SCAN+U+rVV10 may be too narrow, but a U on Mo or W can also open a gap in a crystal that is really a metal."]}, "run_times": {"this_property": ["HSE06 single point with band energies, 2 runs (16 atoms, 18 k-points, spin-polarised): 93 s (bands at 10 k-points) and 1.8 min (bands at 7 k-points) on 16 vCPUs (Intel Xeon).", "PBEsol+U single point, 2 runs (16 atoms, 9 k-points, spin-polarised): 6 to 14 s each on 4 vCPUs (Intel Xeon).", "PBEsol+U search for the lowest filling of the orbitals (16 atoms, 9 k-points, spin-polarised, light settings): 90 s on 4 vCPUs (Intel Xeon).", "Together these used 61 vCPU-minutes."]}}